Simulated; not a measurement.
{"material": "amorphous InGaZnO₄", "defect": "Zn vacancy", "method": "These results are calculated by density functional theory, in the hybrid HSE06 unless a key names another functional. The film is modelled by 6 periodic cells, with no surface, which were chosen from 8 for a low energy and a wide gap. First the learned potential PET-MAD-S 1.6 quenched them from the melt at about 60 K/ps, with springs to keep hot anions from pairing. r²SCAN then aged each by keeping whichever of over 100 local disturbances lowered it, and r²SCAN+rVV10 relaxed it to zero stress. Plain r²SCAN then relaxed its atoms once more. Each site is a random Zn atom of a cell. The film only relaxes about the defect, and isn't melted or annealed with it. The search can move the defect by a bond or more, and to another place at each charge. Our plane-wave PAW DFT code relaxed each charge at fixed volume and spin, first in r²SCAN (500 eV) from distorted starts and from the neighbouring charges' structures, and then in HSE06 (450 eV) from the best of those, at the k-point (¼, ¼, ¼), with Γ too for the band edges. Spin–orbit coupling and zero-point motion are left out. Charged cells have Kumagai and Oba's correction, and vertical levels that of Gake et al., both in our own code, with the film's dielectric constants from perturbation theory in r²SCAN, at Γ in one to three of its cells. A carrier that is trapped away from the defect gets a point charge of its own, even in a neutral cell. Where such a neutral has one pair and no spin, the defect's point charge is shifted by the dipole of the ions' moves. With a distant carrier the correction is rough, and can be off by more than the error stated below.", "known_error": "In our tests, mostly on vacancies, H and main-group guests in oxides and nitrides, a site's thermodynamic level in HSE06 moved by 0.05 eV in VASP at the same structures (root mean square), by 0.2 in a cell four times as large, and by 0.2 with 60% more starts, which moved a mean of six sites by 0.1. Most hardly moved, and a few by 1 eV or more. Those starts moved HSE06's vertical levels by 0.4 eV, and formation energies in both HSE06 and r²SCAN by 0.2, apart from two sites in Si₃N₄. Where we compared them, HSE06's gaps of such cells lay from about 1.5 eV under measured ones (SiO₂ and AlN) to about 1 over (Nb₂O₅), so whether a level near an edge is in a real film's gap isn't settled.", "check_against_measurements": "In HSE06, eleven vertical levels in amorphous oxides were 0.9 eV from measured absorption, photoemission and detrapping energies (root mean square), which misses our bar of 0.6, though an absorption also has the attraction that these leave out. The error in a change was 1.2 eV, against 2.1 for predicting none. HSE06's thermodynamic levels in two silicate glasses failed against redox potentials in melts: under 80% of pairs were in order, and changes were worse than predicting none. A melt compensates each charge and these cells don't, and the errors follow the defect's charge, by about 1 eV for each unit.", "definitions": "A level is the Fermi level at which two relaxed charges are equal in energy, whatever barrier lies between them. A vertical level keeps the atoms of its first charge, and has no attraction between electron and hole. Each method's edges are its own highest filled and lowest empty levels of the same cell with nothing added. They can be tail states, and they and the film's own traps can lie on the miscoordinated atoms that a fast quench leaves. U is the level at which a charge gains an electron less that at which it loses one. It is given only at sites where every carrier is on or beside the defect, so its mean needn't be the difference of the mean levels. A carrier counts as spread if under about half of it lies in a sphere of 15 atoms' volume. So small a cell can't hold a shallow, hydrogen-like state. A state with no unpaired electron is spin-restricted. Each method has its own state of each charge, which is the lowest that it found before any correction, except that one with a spread carrier has to be 0.7 eV lower to count, and one with a carrier trapped elsewhere 0.5 eV. Charges that weren't tried can be lower, as the film itself can trap further carriers. A bond is any contact within 0.45 Å of the covalent radii's sum that no third atom bridges at over 80°. But two cations, or two anions, that have two N or O neighbours in common count as bonded only if they share a filled orbital near the gap. Formation energies have the Fermi level at the method's own valence edge, and exchange atoms with hcp Zn. They leave out what the glass itself gained, where undoing the defect shows a gain. That as first relaxed is of the vacancy where it was made, with no search. An atom's spin or share is that in its Voronoi cell. Where a state lists contacts between the film's cations, two that have an N or O neighbour in common appear only if they share a filled orbital near the gap. A real bond can be missing from that list.", "charges_tried": ["0", "−1", "−2"], "site": "5 of 6", "place_angstrom": [2.28, 5.76, 1.36], "bonds_of_the_Zn_that_was_there_in_r2scan": "O at 1.94, O at 1.95, O at 1.96, O at 2.01 Å", "the_host_cells_atoms_by_number_of_bonds_in_r2scan": {"Ga": {"4": 8, "5": 6, "6": 1}, "In": {"5": 9, "6": 6}, "O": {"3": 26, "4": 33, "5": 1}, "Zn": {"4": 9, "5": 6}}, "structure_before_relaxing_made_from_the_r2scan_host": {"lattice_angstrom": [[10.6, -0.059, 0.395], [-0.066, 11.175, 0.141], [0.393, 0.138, 10.858]], "positions_angstrom": {"Ga1": [1.38, 1.58, 4.5], "Ga2": [7.53, 7.0, 7.79], "Ga3": [9.62, 3.79, 11.62], "Ga4": [6.83, 8.03, 1.94], "Ga5": [9.24, 5.79, 5.77], "Ga6": [1.79, 3.6, 10.09], "Ga7": [7.7, 9.01, 9.91], "Ga8": [8.9, 9.95, 2.84], "Ga9": [10.63, 9.94, 10.48], "Ga10": [6.16, 10.02, 4.34], "Ga11": [10.18, 0.3, 7.82], "Ga12": [4.55, 5.73, 8.02], "Ga13": [0.6, 0.94, 1.08], "Ga14": [3.79, 7.86, 2.95], "Ga15": [2.96, 10.73, 3.1], "In16": [4.74, 8.88, 8.29], "In17": [4.04, 1.18, 6.01], "In18": [5.61, 6.95, 5.17], "In19": [6.97, 5.19, 2.85], "In20": [2.23, 6.42, 6.03], "In21": [8.05, 1.34, 9.71], "In22": [6.56, 4.03, 5.97], "In23": [4.73, 2.64, 8.94], "In24": [10.04, 5.07, 8.82], "In25": [2.7, 0.05, 8.93], "In26": [8.59, 1.82, 3.44], "In27": [10.65, 8.45, 7.77], "In28": [0.81, 7.82, 3.64], "In29": [9.82, 7.12, 0.9], "In30": [0.23, 4.5, 3.02], "O31": [0.6, 2.84, 11.37], "O32": [8.21, 6.08, 9.19], "O33": [2.21, 4.14, 2.46], "O34": [0.51, 6.43, 2.05], "O35": [2.48, 11.25, 4.87], "O36": [0.88, 3.6, 8.49], "O37": [1.32, 8.24, 10.39], "O38": [10.33, 5.34, 10.89], "O39": [8.12, 6.76, 2.06], "O40": [5.58, 7.15, 3.04], "O41": [2.74, 2.77, 5.14], "O42": [0.54, 1.57, 6.31], "O43": [2.83, 6.67, 3.99], "O44": [5.39, 4.55, 9.18], "O45": [3.86, 10.44, 7.25], "O46": [8.47, 1.33, 7.61], "O47": [1.84, 1.09, 2.49], "O48": [6.68, 8.7, 5.5], "O49": [3.15, 2.37, 10.46], "O50": [8.86, 3.96, 2.55], "O51": [7.97, 11.05, 4.67], "O52": [1.2, -0.35, -0.07], "O53": [6.78, 8.56, 8.34], "O54": [3.13, 1.77, 7.86], "O55": [9.65, 8.81, 4.06], "O56": [5.58, 0.54, 4.77], "O57": [8.51, 3.34, 10.25], "O58": [6.19, 5.92, 7.02], "O59": [2.16, 9.14, 2.52], "O60": [5.65, 2.38, 6.96], "O61": [4.06, 10.01, 10.06], "O62": [4.07, 7.58, 6.56], "O63": [4.29, 9.35, 4.07], "O64": [10.51, 2.56, 4.36], "O65": [3.48, 7.29, 1.2], "O66": [7.12, 10.67, 10.28], "O67": [7.86, 2.65, 5.19], "O68": [10.95, 5.73, 5.14], "O69": [5.98, 4.92, 0.96], "O70": [9.68, 0.44, 2.34], "O71": [9.35, 9.18, 1.2], "O72": [4.34, 11.2, 1.99], "O73": [1.4, 8.38, 5.66], "O74": [4.21, 7.08, 9.25], "O75": [0.95, 6.62, 7.83], "O76": [9.0, 7.33, 6.73], "O77": [7.11, 1.85, 1.99], "O78": [5.32, 4.84, 4.45], "O79": [6.61, 8.07, 11.09], "O80": [1.01, 10.21, 8.31], "O81": [9.51, 10.02, 7.08], "O82": [9.87, 11.61, 9.85], "O83": [7.02, 9.69, 2.68], "O84": [9.47, 8.56, 9.65], "O85": [2.6, 5.19, 10.42], "O86": [4.55, 2.83, 2.53], "O87": [6.02, 1.85, 10.33], "O88": [9.13, 4.42, 7.02], "O89": [7.72, 5.6, 4.8], "O90": [3.25, 4.88, 7.04], "Zn91": [2.38, 8.95, 0.52], "Zn92": [7.26, 0.97, 6.08], "Zn93": [7.14, 4.77, 10.0], "Zn94": [3.66, 4.05, 3.83], "Zn95": [3.07, 9.4, 5.75], "Zn96": [8.57, 9.28, 5.63], "Zn97": [1.99, 3.18, 6.99], "Zn98": [5.28, 6.62, 10.97], "Zn99": [5.12, -0.26, 0.12], "Zn100": [5.55, 1.21, 2.92], "Zn101": [5.82, 2.95, 1.01], "Zn102": [2.97, 2.49, 1.53], "Zn103": [9.54, 2.65, 6.36], "Zn104": [2.14, 6.77, 9.43]}}, "gap_in_hse06_ev": 2.5, "gap_in_r2scan_ev": 1.34, "levels": [{"charges": "0/−1", "above_valence_edge_in_hse06_ev": 1.86, "below_conduction_edge_in_hse06_ev": 0.64, "above_valence_edge_in_r2scan_ev": 0.62, "notes_on_hse06": ["Here a carrier lies mainly on the film's atoms beyond the defect's first neighbours at charge 0 and −1, in a trap that the film has anyway or that the defect made, or the defect has moved."]}, {"charges": "−1/−2", "above_valence_edge_in_hse06_ev": 1.09, "below_conduction_edge_in_hse06_ev": 1.42, "above_valence_edge_in_r2scan_ev": 0.4, "notes_on_hse06": ["Here a carrier lies mainly on the film's atoms beyond the defect's first neighbours at charge −1, in a trap that the film has anyway or that the defect made, or the defect has moved."]}, {"charges": "0/−2", "above_valence_edge_in_hse06_ev": 1.48, "below_conduction_edge_in_hse06_ev": 1.03, "above_valence_edge_in_r2scan_ev": 0.51, "notes_on_hse06": ["Here a carrier lies mainly on the film's atoms beyond the defect's first neighbours at charge 0, in a trap that the film has anyway or that the defect made, or the defect has moved."]}], "neutral_formation_energy_as_first_relaxed_in_r2scan_ev": 5.6, "states_in_hse06": [{"charge": "0", "unpaired_electrons": 0, "carriers": "some trapped elsewhere in the film", "lowest_of_the_charges_tried_at_fermi_levels": "below 1.48 eV", "formation_energy_in_r2scan_ev": 4.37, "correction_included_in_hse06_ev": 0.21, "Zn_atoms_that_moved_over_1.2_angstrom_and_may_have_moved_the_defect": 1, "new_bonds_between_anions": ["O51–O81 at 1.44 Å"], "trapped_pairs": [{"what": "two holes, in a new bond", "mainly_on": [{"atom": "O51", "from_where_the_vacancy_was_made_angstrom": 7.9, "bonds": "O at 1.44, Zn at 1.97, Zn at 1.99 Å"}, {"atom": "O81", "from_where_the_vacancy_was_made_angstrom": 7.6, "bonds": "O at 1.44, Ga at 1.92, In at 2.22 Å"}]}], "other_minima": [{"uncorrected_energy_over_this_in_hse06_ev": 1.01, "unpaired_electrons": 0, "carriers": "on or beside the defect"}, {"uncorrected_energy_over_this_in_hse06_ev": 1.4, "unpaired_electrons": 0}, {"uncorrected_energy_over_this_in_hse06_ev": 1.46, "unpaired_electrons": 2}], "unpaired_electrons_tried_in_either_method": [0, 2], "starts": {"HSE06": 5, "r²SCAN": 30}, "largest_force_ev_per_angstrom": 0.03, "relaxed_positions_of_atoms_that_moved_over_0.15_angstrom": {"Ga2": [7.34, 6.89, 7.79], "Ga4": [6.89, 8.16, 2.03], "Ga6": [1.76, 3.43, 10.02], "Ga10": [5.75, 9.76, 4.41], "Ga11": [10.23, 0.49, 7.94], "Ga12": [3.84, 5.47, 8.79], "Ga14": [3.74, 7.7, 2.98], "In16": [4.63, 8.76, 8.34], "In18": [5.13, 6.71, 5.33], "In19": [6.97, 5.34, 2.9], "In20": [2.09, 6.47, 6.18], "In23": [4.78, 2.47, 8.95], "In26": [8.69, 2.12, 3.4], "In27": [10.48, 8.51, 7.7], "O33": [2.26, 4.2, 2.33], "O36": [0.76, 3.5, 8.5], "O37": [1.08, 8.42, 10.41], "O43": [3.18, 6.46, 4.27], "O44": [5.31, 4.39, 9.18], "O46": [8.58, 1.51, 7.81], "O48": [6.33, 8.42, 5.48], "O51": [8.32, 10.52, 6.13], "O56": [5.73, 0.34, 4.81], "O57": [8.38, 3.35, 10.39], "O58": [6.2, 5.79, 6.9], "O60": [5.73, 2.23, 6.95], "O62": [3.78, 7.71, 6.69], "O63": [4.02, 9.24, 4.08], "O64": [10.6, 2.68, 4.36], "O66": [6.98, 10.73, 10.11], "O67": [7.91, 2.41, 5.26], "O70": [9.7, 0.46, 2.59], "O71": [9.04, 9.24, 1.12], "O72": [4.38, 11.01, 2.07], "O73": [1.24, 8.43, 5.58], "O74": [4.5, 7.02, 9.43], "O75": [0.62, 6.67, 7.63], "O76": [8.83, 7.36, 6.68], "O78": [5.44, 4.72, 4.4], "O79": [6.64, 8.26, 11.2], "O80": [0.89, 10.32, 8.16], "O81": [9.55, 10.34, 6.84], "O83": [7.04, 9.76, 3.0], "O84": [9.35, 8.74, 9.47], "O85": [2.65, 5.02, 10.18], "O89": [7.97, 5.29, 4.73], "O90": [3.08, 4.91, 7.2], "Zn91": [2.29, 8.8, 0.46], "Zn92": [7.26, 0.93, 6.42], "Zn95": [2.89, 9.43, 5.87], "Zn96": [8.21, 8.7, 5.39], "Zn98": [5.41, 6.74, 11.13], "Zn104": [2.59, 5.86, 11.89]}}, {"charge": "−1", "unpaired_electrons": 1, "carriers": "some trapped elsewhere in the film", "formation_energy_in_r2scan_ev": 4.99, "correction_included_in_hse06_ev": 0.36, "Zn_atoms_that_moved_over_1.2_angstrom_and_may_have_moved_the_defect": 1, "atoms_with_most_spin": [{"atom": "O51", "spin": 0.87, "from_where_the_vacancy_was_made_angstrom": 7.9, "bonds": "Zn at 2.03, Zn at 2.20, In at 2.51 Å"}], "other_minima": [{"uncorrected_energy_over_this_in_hse06_ev": 0.62, "unpaired_electrons": 1, "carriers": "on or beside the defect"}, {"uncorrected_energy_over_this_in_hse06_ev": 1.25, "unpaired_electrons": 1, "carriers": "some spread over the cell"}], "unpaired_electrons_tried_in_either_method": [1], "starts": {"HSE06": 4, "r²SCAN": 22}, "largest_force_ev_per_angstrom": 0.049, "relaxed_positions_of_atoms_that_moved_over_0.15_angstrom": {"Ga4": [6.92, 8.12, 2.03], "Ga6": [1.78, 3.44, 10.0], "Ga10": [5.87, 9.81, 4.37], "Ga12": [3.87, 5.48, 8.78], "Ga14": [3.75, 7.71, 3.0], "In18": [5.3, 6.82, 5.27], "In23": [4.79, 2.48, 8.93], "In26": [8.67, 2.02, 3.47], "In28": [0.66, 7.9, 3.61], "O33": [2.23, 4.21, 2.32], "O37": [1.18, 8.4, 10.43], "O43": [3.25, 6.43, 4.26], "O44": [5.34, 4.4, 9.18], "O48": [6.52, 8.57, 5.51], "O51": [8.07, 11.13, 4.94], "O55": [9.53, 8.89, 4.1], "O56": [5.68, 0.4, 4.77], "O57": [8.42, 3.29, 10.37], "O62": [3.89, 7.73, 6.65], "O63": [4.12, 9.25, 4.07], "O71": [9.17, 9.24, 1.2], "O74": [4.51, 7.03, 9.43], "O75": [0.77, 6.64, 7.65], "O78": [5.45, 4.74, 4.38], "O79": [6.67, 8.2, 11.2], "O83": [7.0, 9.77, 2.86], "O85": [2.67, 5.04, 10.17], "O89": [7.93, 5.41, 4.75], "O90": [3.14, 4.9, 7.19], "Zn91": [2.38, 8.76, 0.46], "Zn92": [7.23, 1.04, 6.26], "Zn96": [8.4, 9.09, 5.71], "Zn98": [5.44, 6.7, 11.12], "Zn104": [2.57, 5.88, 11.89]}}, {"charge": "−2", "unpaired_electrons": 0, "lowest_of_the_charges_tried_at_fermi_levels": "above 1.48 eV", "formation_energy_in_r2scan_ev": 5.38, "correction_included_in_hse06_ev": 0.69, "Zn_atoms_that_moved_over_1.2_angstrom_and_may_have_moved_the_defect": 1, "unpaired_electrons_tried_in_either_method": [0], "starts": {"HSE06": 2, "r²SCAN": 11}, "largest_force_ev_per_angstrom": 0.011, "relaxed_positions_of_atoms_that_moved_over_0.15_angstrom": {"Ga6": [1.79, 3.46, 10.01], "Ga12": [3.85, 5.5, 8.78], "In18": [5.37, 6.89, 5.24], "O37": [1.21, 8.4, 10.43], "O43": [3.27, 6.46, 4.24], "O62": [3.94, 7.75, 6.62], "O74": [4.49, 7.06, 9.42], "O75": [0.82, 6.64, 7.66], "O78": [5.45, 4.76, 4.38], "O85": [2.67, 5.06, 10.18], "O88": [9.3, 4.44, 7.04], "O89": [7.94, 5.41, 4.74], "O90": [3.14, 4.9, 7.19], "Zn91": [2.42, 8.76, 0.45], "Zn94": [3.68, 4.17, 3.75], "Zn98": [5.43, 6.69, 11.1], "Zn104": [2.57, 5.89, 11.92]}}]}